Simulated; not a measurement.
{"formula": "Na3Np2VSe6", "space_group": "C2/m", "property": "electric field gradients and quadrupole couplings", "method": {"name": "r²SCAN", "program": "dft", "known_error": "In our tests on 74 crystals, none a known magnet or with a U, 83 quadrupole couplings lay typically 10% from the measured ones, but small ones can be far off, and in four salts with nearly degenerate d orbitals Fe's Mössbauer splittings were mostly 1.6 to 3 times too large."}, "notes": ["The gradients are for atoms at rest. Vzz is the tensor's principal value of largest size. A coupling is the size of eQVzz/h, for the isotope's tabulated quadrupole moment Q (Stone, IAEA, INDC(NDS)-0833, 2021). A site's number counts its element's sites in the structure's order.", "Spin–orbit coupling is left out, which can move the gradients at and beside Np. In our tests it moved some heavy elements' by next to nothing, and Bi's in Bi₂Se₃ by over half.", "The gradients are those of the magnetic state, whose order, uneven filling of the orbitals or slight distortion can give a site a gradient or an asymmetry that the structure's symmetry forbids. Where it makes a site's atoms differ, the largest is given. An NQR line leaves out the hyperfine field of that order, which would split it.", "The remaining notes are on the crystal's structure and ground state.", "A partly filled 5f shell has several states in r²SCAN, and a calculation can end in one that is up to 0.1 eV per atom above the lowest, with another gap and another ranking of the magnetic orders.", "The ground state's moments on neptunium are the spins alone, without the orbital moments that spin–orbit coupling brings. The real moments on neptunium, and their order, may be quite different, or they may vanish.", "r²SCAN puts the filled 5f levels of neptunium too high and the empty ones too low, which can close a gap, and then makes its magnetic order unreliable.", "The ground state's two gaps alone don't show whether spin–orbit coupling has inverted the bands.", "r²SCAN can give a metal moments that are too large, or that the real one lacks, and can choose the wrong order."], "caution": "Some of these results are doubtful; see the notes after them.", "values": {"sites": {"Na1": {"Vzz_1e21_V_per_m2": 0.49, "asymmetry": 0.73, "Vzz_axis": "towards a neighbouring Se", "isotope": "23Na", "quadrupole_coupling_size_MHz": 1.23, "highest_NQR_line_MHz": 0.665}, "Na2": {"Vzz_1e21_V_per_m2": -0.27, "asymmetry": 0.25, "Vzz_axis": "at 25° to its shortest bond (to Se)", "isotope": "23Na", "quadrupole_coupling_size_MHz": 0.668, "highest_NQR_line_MHz": 0.338}, "Np": {"Vzz_1e21_V_per_m2": null}, "V": {"Vzz_1e21_V_per_m2": -1.23, "asymmetry": 0.8, "isotope": "51V", "quadrupole_coupling_size_MHz": 1.55, "highest_NQR_line_MHz": 0.31}, "Se1": {"Vzz_1e21_V_per_m2": 6.47, "asymmetry": 0.17}, "Se2": {"Vzz_1e21_V_per_m2": 6.42, "asymmetry": 0.14}}}, "structure": {"cell": {"a": 7.088, "b": 12.197, "c": 7.322, "beta": 108.57}, "sites": [["Na", "2a", 0, 0, 0], ["Na", "4g", 0, 0.3321, 0], ["Np", "4h", 0, 0.1673, 0.5], ["V", "2d", 0, 0.5, 0.5], ["Se", "4i", 0.2621, 0, 0.7258], ["Se", "8j", 0.235, 0.3421, 0.7279]], "relaxed_in": "r²SCAN", "starting_structure": "a calculated one from the Alexandria database"}, "ground_state": {"method": "r²SCAN", "program": "dft", "energy_above_hull_meV_per_atom": 15, "magnetic_order": "ferromagnetic", "kind_of_order_is_decided_in_this_method": false}, "notes_on_the_results": {"notes": ["In 10²¹ V/m², Vzz comes out as +7.26 (asymmetry 0.16) at Np. That isn't given as a value, since the f shell may be partly filled, and this calculation can't be relied on for which of its orbitals are filled.", "At V, Se1 and Se2, a coarser mesh of k-points may change the gradient by up to a quarter, or by 0.04 × 10²¹ V/m² where it is small.", "Where the asymmetry is near 1, Vzz's sign and axis say little.", "The remaining notes are on the crystal's structure and ground state.", "The magnetic order is undecided, since an order that lay near or below parallel spins in rougher runs has no final run on this structure.", "The ground state's bands, in r²SCAN, touch or overlap only slightly, and that functional can close a real gap."]}, "run_times": {"this_property": ["r²SCAN single point with electric field gradients (24 atoms, 360 k-points, spin-polarised): 26 min on 32 vCPUs (Intel Xeon).", "r²SCAN single point with electric field gradients (24 atoms, 144 k-points, spin-polarised): 4.2 min on 16 vCPUs (AMD EPYC).", "Together these used 15 vCPU-hours."]}}